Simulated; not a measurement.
{"formula": "Cu2WS4", "space_group": "I-42m", "property": "point defect", "of": {"defect": "interstitial Cu"}, "method": {"name": "HSE06 supercell at one k-point, with the atoms held where r²SCAN+rVV10 left them after a search in PBEsol, and corrected for its size", "program": "VASP 6.6.1, with our DFT code for the band gap and the permittivities, and pydefect 0.10.1 for the correction"}, "notes": ["Charges from +3 to −1 were calculated, in a supercell of 56 atoms whose images lie 10.8 Å apart. There, at one mean-value k-point, away from Γ, VASP relaxed nine defect structures with PBEsol, and then, with r²SCAN+rVV10, the best at each charge that the defect held. A relaxation stops, often at its first step in the second functional, once it is predicted to gain under 4 meV more in the first or 8 meV in the second, and that gain is counted. One that runs out of steps may have up to 50 meV left. The size correction (after Kumagai and Oba) uses a static permittivity of 5.0 to 7.5 by axis.", "Where Cu has a partly filled d or f shell, its levels are less sure, since its structures and spins come from semilocal functionals, and a hybrid too can misplace such a shell.", "Each charge's spin was chosen at a k-point that splits degenerate levels, and in PBEsol unless another came close there, so a higher one may be the true one. Only its likeliest places were calculated, so a lower one may have been missed. Only the nearest neighbours are listed, so longer bonds may be left out.", "The remaining notes are on the crystal's structure and ground state.", "r²SCAN+rVV10 puts Cu's and Ag's filled d levels too high, so such a compound's gap is typically 0.6 to 1.1 eV too narrow, and can close."], "structure": {"cell": {"a": 5.393, "c": 10.119}, "sites": [["Cu", "4c", 0, 0.5, 0], ["W", "2a", 0, 0, 0], ["S", "8i", 0.239, 0.239, 0.1274]], "relaxed_in": "r²SCAN+rVV10", "starting_structure": "a measured one from the Crystallography Open Database"}, "values": {"host_band_gap_eV": 2.33, "stable_charges": [1, 0], "transition_levels": [{"charges": "+1/0", "above_valence_band_eV": 1.88, "below_conduction_band_eV": 0.45}]}, "ground_state": {"method": "r²SCAN+rVV10", "program": "our DFT code", "energy_above_hull_meV_per_atom": 39, "magnetic_order": "none"}, "repeats": [{"of": "the study of a defect in HSE06", "report": ["Our DFT code repeated one HSE06 run for each charge that counts, on the structure that was picked from VASP's runs, with its own PAW files. Counting from the valence-band top, it has (+1/0) at 1.91 eV (1.88 eV). VASP's values are in brackets. The gap, the step from the supercell's k-point to the true valence-band top and the permittivity weren't repeated. Our DFT code's orbitals weren't examined, so VASP's runs decide which states count.", "VASP finds no acceptor level, and the states that our DFT code repeated give none."], "run_times": {"this_calculation": ["Our DFT code, HSE06 single point, 4 runs (1 k-point): from 54 s (57 atoms, charged cell) to 2.3 min (57 atoms, spin-polarised) on 16 vCPUs (AMD EPYC), summing to 5.3 min.", "pydefect, finite-size charge corrections, 2 runs: 2 s each on 4 vCPUs (AMD EPYC).", "Our DFT code, r²SCAN+rVV10 single point with band energies (7 atoms, 147 k-points, bands at 26 k-points): 9 s on 4 vCPUs (AMD EPYC).", "Together these used 86 vCPU-minutes."]}}], "notes_on_the_results": {"notes": ["VASP then ran HSE06 on four of the defect's structures and on the perfect cell, with the atoms held. Those are the states that were stable in r²SCAN or might become so, with any other spin that lay lowest in PBEsol but that neither of the two could hold, and the hybrid hasn't tested any other charge. The valence-band top is the perfect cell's highest level, moved by r²SCAN's step from its k-point to the true top, and the gap of 2.3 eV is HSE06's by our DFT code. These values leave out spin–orbit coupling, which narrows the ground state's gap by 0.02 eV.", "As the Fermi level rises through the gap, the defect's charge goes from +1 to 0. (+1/0) lies 1.88 eV above the valence-band top and 0.45 eV below the conduction-band bottom. No negative state was found to be stable in the gap (though the crossing (0/−1) lies only 0.23 eV inside the conduction band).", "Counting from the valence-band top, the study from r²SCAN+rVV10's energies, in the same gap, has (+1/0) at 1.75 eV.", "At a charge of +1, it has 3 S at 2.29 Å and 2 Cu at 2.57 Å. At a charge of 0, with one unpaired electron and 70% of the atoms' spin on three W, it has 3 S at 2.29 Å and 2 Cu at 2.57 Å."], "on_the_method": {"known_error": "This sort of defect wasn't checked systematically, but donors' levels deeper than 0.1 eV were 0.3 eV from measured ones on average, and anion vacancies' 0.5 eV."}}, "run_times": {"this_property": ["Our DFT code, r²SCAN single point, 2 runs (7 atoms): 7 s (75 k-points) and 10 s (245 k-points) on 4 vCPUs (AMD EPYC).", "Our DFT code, r²SCAN single point with band energies, 3 runs (7 atoms, 75 k-points): from 9 s (bands at 12 k-points) to 14 s (bands at 63 k-points) on 4 vCPUs (AMD EPYC), summing to 34 s.", "Our DFT code, HSE06 single point with band energies (7 atoms, 75 k-points, bands at 5 k-points): 45 s on 16 vCPUs (AMD EPYC).", "Our DFT code, r²SCAN single point with band energies (7 atoms, 147 k-points, bands at 4 k-points): 9 s on 4 vCPUs (AMD EPYC).", "Our DFT code, r²SCAN DFPT Γ-point phonons, permittivity and Born charges with their ground state (7 atoms, 5×5×5 k-mesh, further k-points of its own for the field's response): 22 s on 16 vCPUs (AMD EPYC).", "pydefect, finite-size charge corrections, 15 runs: 2 to 3 s each on 4 vCPUs, summing to 33 s.", "Its runs, timed or not, include those on the perfect crystal, and the semilocal search for the defect's structures."]}}